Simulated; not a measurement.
{"formula": "Hg2IrBr8", "space_group": "C2/m", "property": "orbital make-up of the electronic states", "method": {"name": "r²SCAN+rVV10, with Löwdin's projections of the states", "program": "our DFT code", "known_error": "In our tests on 61 crystals, our DFT code and VASP agreed within 0.05 eV on a centre and 1 point on a share nine times in ten, but another choice of orbitals often changes a share by 10 to 60% of itself, and typically moves a centre by 0.1 eV, or by 0.3 for an early metal's d and 0.7 for a metal's p."}, "notes": ["Our DFT code projects the states on free atoms' orbitals, made orthogonal by Löwdin's method, and our own script averages over energy, so counts and shares are approximate.", "A shell's centre is the mean energy of the middle 80% of its filled states, over all its element's atoms, and its marks are the means around their 10% and 90% points. Its count includes its share of the bonds, so a formally empty shell has one too.", "Energies are from the valence-band top, and states are counted down to −12 eV, or −17 for Hg 5d and Br 4p. A shell may have gaps between its marks, so its centre is a mean and needn't be a level. Weight in a distant band can pull a mark far out, and the centre too.", "The shares of the highest filled and the lowest empty state are means over any states that are degenerate with them. Those within 0.3 eV can differ, since a flatter band nearby can outweigh that state.", "The rest of the states lies in shells that aren't named, such as most elements' outer s, or in no orbital, as between the atoms. Most metals' empty p shells aren't projected on, so their neighbours' counts and shares take in part of that weight.", "These states are calculated without spin–orbit coupling, which would split Br 4p, Hg 5d and Ir 5d.", "The remaining notes are on the crystal's structure and ground state.", "Without a U, the gap in r²SCAN+rVV10 of a compound with moments on an open d shell can be several times too narrow.", "The magnetic orders were compared without spin–orbit coupling, which is strong on Ir, and can change which is lowest.", "r²SCAN+rVV10 can choose the wrong magnetic order, or give one to a crystal that really has none."], "caution": "The crystal's structure or ground state is in some doubt; see the notes after the results.", "structure": {"cell": {"a": 11.957, "b": 7.998, "c": 6.768, "beta": 89.41}, "sites": [["Hg", "4h", 0, 0.2696, 0.5], ["Ir", "2a", 0, 0, 0], ["Br", "4i", 0.1239, 0, 0.2936], ["Br", "4i", 0.3551, 0, 0.6499], ["Br", "8j", 0.1183, 0.2181, 0.8487]], "relaxed_in": "r²SCAN+rVV10", "starting_structure": "a calculated one from the Alexandria database"}, "values": {"filled_shells": {"Hg 5d": {"electrons_per_atom": 10.0, "centre_eV": -5.78, "lower_mark_eV": -6.1, "upper_mark_eV": -4.3}, "Ir 5d": {"electrons_per_atom": 7.4, "centre_eV": -2.87, "lower_mark_eV": -4.7, "upper_mark_eV": -0.3}, "Br 4p": {"electrons_per_atom": 5.3, "centre_eV": -2.13, "lower_mark_eV": -4.8, "upper_mark_eV": -0.5}}, "shares_within_0.3_eV_of_the_valence_band_top_percent": {"Br 4p": 73, "Ir 5d": 20, "Hg 5d": 5, "the rest": 1}, "shares_within_0.3_eV_of_the_conduction_band_bottom_percent": {"Br 4p": 54, "Ir 5d": 43, "Hg 5d": 1, "the rest": 1}, "shares_of_the_highest_filled_state_percent": {"Br 4p": 73, "Ir 5d": 21, "Hg 5d": 5, "the rest": 1}, "shares_of_the_lowest_empty_state_percent": {"Br 4p": 51, "Ir 5d": 46, "Hg 5d": 1, "the rest": 1}}, "ground_state": {"method": "r²SCAN+rVV10", "program": "our DFT code", "energy_above_hull_meV_per_atom": 24, "magnetic_order": "antiferromagnetic"}, "notes_on_the_results": {"notes": ["The remaining notes are on the crystal's structure and ground state.", "Against the structure on which the magnetic orders were first compared, the lowest one's relaxation strains the crystal by up to 6.8% and shifts atoms by up to 0.97 Å."]}, "run_times": {"this_property": ["Our DFT code, r²SCAN+rVV10 single point with density of states (22 atoms, 60 k-points, 320-point k-mesh for the density of states, spin-polarised): 80 s on 16 vCPUs (AMD EPYC)."]}}